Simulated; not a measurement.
{"material": "amorphous Al₀.₇Tm₀.₃O₁.₅ on monolayer WSe₂", "family": "amorphous insulators on monolayer channels", "design": {"channel": "WSe2", "host": "Al", "guest": "Tm", "share": 0.3, "nitrogen": 0}, "what": "one periodic stack of amorphous Al₀.₇Tm₀.₃O₁.₅ and monolayer WSe₂, with two interfaces", "formula": "Al38Tm16W12H8O85Se24", "method": "A stack is periodic, with one perfect trigonal prismatic sheet of 12 formula units between the two faces of a film of the insulator. The film was melted and quenched alone by the learned potential PET-MAD, with every mass set to 25 u, and four hydrogens on each face, which extra anions balance (two H₂O in an oxide). Restraints kept it within 21 Å, the anions apart, and each hydrogen on an anion near its face. That potential, with D3's dispersion, laid the sheet on the film and set the stack's height. Then r²SCAN+rVV10 relaxed its atoms for up to about eight steps at Γ, and r²SCAN at one other k-point lined up the sheet and the film's middle by the potentials at their atoms. The insulator's edges are medians over 6 cells of the glass alone, which PET-MAD quenched and r²SCAN relaxed. They are from PBE0 with 1/ε∞ of exact exchange, in one snapshot of PET-MAD's zero-point and 300 K vibrations. The sheet is cut from the 2H crystal, as r²SCAN+rVV10 relaxes that. Its edges are the free sheet's in HSE06, each moved as spin–orbit coupling moves r²SCAN's. The code is our DFT code, but for the crystal, the spin–orbit shifts and the glass's ε∞, which are VASP's.", "check_against_measurements": {"summary": "This method failed its check, against 20 barriers for holes by photoemission on MoS₂ and WS₂ of one or more layers. A change of insulator was 1.31 eV off (root mean square), where 0.5 was allowed and predicting no change gives 1.28. The values were 1.0 eV off, and the worst, one each of TiO₂ and ZnO, 2.5 eV. Three changes of channel on silica were 0.95 eV off, against 0.57. Six conduction edges by internal photoemission were from 0.4 eV too low to 1.4 eV too high. These figures are from before hydrogen was tethered to the anions in the melt. The channel's gap, which the barrier for electrons subtracts, is unchecked, as are the density, the permittivity and the bonds.", "properties": {}}, "known_limit": "Where our DFT code holds a lanthanide's 4f shell in the core, it uses pslibrary's PAW files with an added f projector. That projector was set by agreement with VASP, so a repeat in VASP isn't wholly independent.", "caveats": ["The barriers rest on the dipoles of the film's faces, which the potential and the assumed amount of hydrogen set, and the standard errors leave that out. The potential feels no long-range field, and nothing keeps a film unpolarised. So a stack's barriers are for the film's middle, between faces whose own can differ by 2 eV. An insulator that is grown on a sheet may meet it quite differently, and its screening of the sheet's gap isn't included.", "A stack has a gap if r²SCAN gives it over 0.3 eV at its one k-point. The others are averaged in, and the mean is unsound if they are the majority.", "The learned potential treated Tm as Lu. DFT has Tm with its 4f shell in the core, so the edges leave out any 4f levels.", "By our own rule, a cell is partly crystallised if its cations' strongest Bragg peak is over half a perfect crystal's. Glassy ones have 0.15 to 0.4 of it, and some lie between.", "The hybrid's gaps of these glasses can miss those of real films by about 2 eV either way. Silica's is 9.9 eV against a measured 8.9 (Afanas'ev and Stesmans, 2000).", "The quick quench leaves defects in some films, such as molecules of water, or silicon with under four anions."], "this_stack": {"electron_barrier_ev": 1.76, "hole_barrier_ev": 3.03, "r2scan_gap_at_one_k_point_ev": 2.296}, "mean_of_all_stacks": {"electron_barrier_ev": 1.728, "hole_barrier_ev": 3.062, "percent_with_a_gap": 100.0}, "partly_crystallised": false, "strongest_bragg_peak_of_the_cations": 0.145, "closest_pair_across_without_hydrogen": {"atoms": "Se–O", "angstrom": 3.11}, "hydrogens_on_no_anion": 0, "oxygens_with_two_or_more_hydrogens": 0, "quench_ps": 13.8, "structure_from_learned_potential": {"lattice_angstrom": [[11.424, 0.0, 0.0], [-5.712, 9.894, 0.0], [0.0, 0.0, 26.251]], "sites_fractional": [["W", 0.1659, 0.6735, 0.0613], ["Se", 0.8325, 0.3386, 0.9975], ["Se", 0.8321, 0.3391, 0.1243], ["W", 0.3325, 0.0052, 0.0607], ["Se", 0.9997, 0.6718, 0.9972], ["Se", 0.9985, 0.6724, 0.1245], ["W", 0.1647, 0.1707, 0.0603], ["Se", 0.8338, 0.8393, 0.9966], ["Se", 0.8336, 0.8387, 0.1232], ["W", 0.3322, 0.5056, 0.0603], ["Se", 0.9985, 0.1722, 0.9974], ["Se", 0.999, 0.1717, 0.1239], ["W", 0.4994, 0.8395, 0.0603], ["Se", 0.165, 0.5068, 0.9983], ["Se", 0.1661, 0.5056, 0.1239], ["W", 0.5002, 0.3387, 0.0605], ["Se", 0.1665, 0.0051, 0.9969], ["Se", 0.1658, 0.0054, 0.1239], ["W", 0.6678, 0.6718, 0.0597], ["Se", 0.3328, 0.3384, 0.9976], ["Se", 0.3317, 0.3383, 0.1231], ["W", 0.8326, 0.0053, 0.0605], ["Se", 0.4992, 0.672, 0.9969], ["Se", 0.5012, 0.672, 0.1222], ["W", 0.6657, 0.172, 0.0609], ["Se", 0.3322, 0.8384, 0.9972], ["Se", 0.3335, 0.8396, 0.1242], ["W", 0.8326, 0.5057, 0.0607], ["Se", 0.4995, 0.1716, 0.9973], ["Se", 0.4988, 0.1723, 0.1242], ["W", 0.0001, 0.8386, 0.0603], ["Se", 0.6665, 0.5045, 0.9967], ["Se", 0.6657, 0.5059, 0.1238], ["W", 0.9984, 0.3386, 0.061], ["Se", 0.6661, 0.0057, 0.9972], ["Se", 0.6659, 0.005, 0.1239], ["O", 0.9497, 0.441, 0.3816], ["O", 0.9929, 0.6803, 0.769], ["O", 0.2042, 0.1268, 0.5979], ["O", 0.3092, 0.4555, 0.3204], ["Al", 0.4037, 0.5639, 0.6315], ["Al", 0.0796, 0.7272, 0.3106], ["Al", 0.2106, 0.0315, 0.3266], ["O", 0.8673, 0.8593, 0.5573], ["Tm", 0.1001, 0.2202, 0.6363], ["O", 0.0353, 0.1143, 0.8352], ["O", 0.2081, 0.6853, 0.3073], ["Al", 0.1617, 0.7679, 0.5449], ["Al", 0.1837, 0.991, 0.6368], ["O", 0.7555, 0.9771, 0.503], ["O", 0.6731, 0.3664, 0.5148], ["O", 0.2641, 0.5433, 0.7471], ["Al", 0.9137, 0.9287, 0.6776], ["O", 0.1532, 0.9709, 0.3898], ["O", 0.5073, 0.2367, 0.6088], ["Al", 0.5466, 0.1896, 0.3709], ["O", 0.5084, 0.0879, 0.7377], ["Al", 0.0318, 0.4807, 0.4409], ["O", 0.2533, 0.3271, 0.8012], ["Tm", 0.5856, 0.9322, 0.3566], ["O", 0.2079, 0.9681, 0.7748], ["O", 0.1876, 0.6323, 0.4439], ["O", 0.7196, 0.5266, 0.4195], ["Al", 0.0469, 0.2366, 0.4213], ["O", 0.1422, 0.8913, 0.2873], ["O", 0.6725, 0.6091, 0.3249], ["Al", 0.3349, 0.7913, 0.4583], ["O", 0.5256, 0.5579, 0.7574], ["O", 0.6934, 0.2159, 0.6717], ["O", 0.2205, 0.2601, 0.4073], ["Tm", 0.5273, 0.4253, 0.573], ["O", 0.7336, 0.7887, 0.6573], ["O", 0.9807, 0.3315, 0.6152], ["O", 0.2264, 0.4682, 0.6358], ["O", 0.19, 0.7643, 0.8523], ["Al", 0.8602, 0.335, 0.6576], ["Al", 0.1025, 0.3919, 0.7407], ["Al", 0.7604, 0.9681, 0.7636], ["O", 0.6582, 0.9516, 0.7064], ["O", 0.1473, 0.6389, 0.6736], ["Tm", 0.6286, 0.65, 0.402], ["O", 0.3846, 0.1298, 0.3441], ["O", 0.2905, 0.8091, 0.7471], ["Tm", 0.126, 0.1057, 0.7598], ["O", 0.6691, 0.8424, 0.8052], ["Al", 0.9807, 0.8563, 0.3902], ["Tm", 0.0513, 0.3482, 0.5338], ["O", 0.8022, 0.4098, 0.8038], ["O", 0.3564, 0.198, 0.5135], ["O", 0.9975, 0.7264, 0.5236], ["Tm", 0.4881, 0.5678, 0.2734], ["Tm", 0.8364, 0.7483, 0.2783], ["Tm", 0.8646, 0.5192, 0.5483], ["O", 0.9193, 0.6202, 0.2803], ["O", 0.035, 0.2699, 0.3536], ["O", 0.3947, 0.8226, 0.3967], ["Al", 0.8682, 0.3168, 0.7828], ["O", 0.1187, 0.3883, 0.4562], ["O", 0.2376, 0.3458, 0.5376], ["Al", 0.1885, 0.1688, 0.535], ["O", 0.9466, 0.3818, 0.7183], ["Al", 0.3385, 0.981, 0.7348], ["O", 0.9032, 0.8949, 0.3365], ["Tm", 0.9537, 0.6403, 0.6889], ["Al", 0.8539, 0.2538, 0.3632], ["O", 0.8026, 0.0891, 0.3315], ["O", 0.6769, 0.7362, 0.2345], ["O", 0.4726, 0.7311, 0.318], ["Al", 0.3669, 0.7634, 0.2773], ["O", 0.1305, 0.1324, 0.3138], ["O", 0.7758, 0.1378, 0.771], ["Tm", 0.8123, 0.509, 0.3514], ["O", 0.4273, 0.5776, 0.417], ["O", 0.1238, 0.5972, 0.5628], ["Al", 0.2975, 0.6869, 0.7076], ["O", 0.4989, 0.4927, 0.6533], ["Al", 0.6264, 0.676, 0.809], ["Al", 0.616, 0.8454, 0.6527], ["O", 0.7334, 0.5782, 0.5847], ["Al", 0.2038, 0.2961, 0.3416], ["O", 0.8646, 0.2061, 0.4298], ["Al", 0.5044, 0.1976, 0.6746], ["O", 0.9003, 0.0428, 0.6343], ["O", 0.3344, 0.0367, 0.6726], ["Al", 0.8058, 0.7393, 0.6076], ["O", 0.9648, 0.0591, 0.4108], ["O", 0.9196, 0.4125, 0.4945], ["O", 0.4495, 0.7689, 0.4995], ["O", 0.3763, 0.6668, 0.2268], ["O", 0.5283, 0.4903, 0.4912], ["O", 0.1565, 0.3673, 0.9007], ["O", 0.2834, 0.8764, 0.5002], ["O", 0.5895, 0.084, 0.4055], ["O", 0.1106, 0.0228, 0.4949], ["O", 0.0297, 0.3509, 0.804], ["O", 0.9859, 0.712, 0.3695], ["O", 0.8768, 0.8253, 0.448], ["O", 0.6516, 0.9164, 0.5903], ["O", 0.4532, 0.5972, 0.8395], ["O", 0.4637, 0.9411, 0.2819], ["O", 0.2141, 0.8926, 0.5925], ["O", 0.4711, 0.4104, 0.233], ["O", 0.996, 0.1474, 0.5465], ["Al", 0.6054, 0.4109, 0.4628], ["O", 0.5218, 0.2599, 0.428], ["Tm", 0.3757, 0.5413, 0.4958], ["O", 0.7441, 0.6335, 0.8251], ["O", 0.6779, 0.8549, 0.406], ["Al", 0.6561, 0.0995, 0.7213], ["Tm", 0.4016, 0.0712, 0.5561], ["Al", 0.3657, 0.4939, 0.7848], ["Al", 0.1545, 0.7944, 0.7922], ["Tm", 0.2986, 0.614, 0.3707], ["Al", 0.8143, 0.5621, 0.7876], ["O", 0.0984, 0.0329, 0.683], ["O", 0.5674, 0.0556, 0.5242], ["Al", 0.8414, 0.0008, 0.5685], ["Al", 0.1179, 0.293, 0.8425], ["Al", 0.1061, 0.5228, 0.6236], ["Al", 0.9495, 0.0713, 0.3403], ["Al", 0.5852, 0.9103, 0.5277], ["Al", 0.5742, 0.4772, 0.7099], ["O", 0.4642, 0.5879, 0.5704], ["Tm", 0.6975, 0.204, 0.4707], ["O", 0.7537, 0.55, 0.7211], ["Al", 0.9721, 0.8611, 0.5062], ["O", 0.4922, 0.3056, 0.7163], ["O", 0.1103, 0.2586, 0.7145], ["O", 0.9045, 0.9678, 0.7426], ["O", 0.7118, 0.2874, 0.344], ["Tm", 0.2919, 0.135, 0.4347], ["O", 0.9033, 0.4922, 0.6294], ["O", 0.4397, 0.7201, 0.6658], ["O", 0.9559, 0.8013, 0.6478], ["Al", 0.8152, 0.9511, 0.444], ["H", 0.4526, 0.3249, 0.2201], ["H", 0.4188, 0.9935, 0.2822], ["H", 0.3033, 0.6177, 0.2032], ["H", 0.6679, 0.7729, 0.2028], ["H", 0.4245, 0.646, 0.8611], ["H", 0.9638, 0.0464, 0.8555], ["H", 0.2259, 0.3641, 0.9203], ["H", 0.1212, 0.6965, 0.8735]]}, "structure_after_r2scan": {"lattice_angstrom": [[11.424, 0.0, 0.0], [-5.712, 9.894, 0.0], [0.0, 0.0, 26.251]], "sites_fractional": [["W", 0.1834, 0.731, 0.0585], ["Se", 0.8497, 0.3965, 0.9946], ["Se", 0.8496, 0.3969, 0.1222], ["W", 0.3497, 0.0633, 0.0585], ["Se", 0.0167, 0.7302, 0.9947], ["Se", 0.0162, 0.7301, 0.1222], ["W", 0.1824, 0.2298, 0.0585], ["Se", 0.8504, 0.8972, 0.9947], ["Se", 0.85, 0.896, 0.1219], ["W", 0.3498, 0.5638, 0.0582], ["Se", 0.0144, 0.2283, 0.9952], ["Se", 0.016, 0.2298, 0.1224], ["W", 0.5165, 0.8974, 0.0581], ["Se", 0.1824, 0.564, 0.9949], ["Se", 0.1823, 0.5631, 0.1214], ["W", 0.5173, 0.3972, 0.0587], ["Se", 0.1834, 0.0637, 0.9947], ["Se", 0.1832, 0.0636, 0.1222], ["W", 0.6839, 0.7294, 0.0579], ["Se", 0.3507, 0.3966, 0.9955], ["Se", 0.3497, 0.3972, 0.122], ["W", 0.8491, 0.0629, 0.0588], ["Se", 0.5167, 0.7303, 0.9944], ["Se", 0.518, 0.7311, 0.121], ["W", 0.6834, 0.2302, 0.0585], ["Se", 0.3495, 0.8971, 0.9946], ["Se", 0.3502, 0.8969, 0.1222], ["W", 0.8498, 0.5633, 0.0583], ["Se", 0.5166, 0.2301, 0.995], ["Se", 0.5166, 0.2301, 0.1221], ["W", 0.0171, 0.8969, 0.0584], ["Se", 0.6834, 0.5627, 0.9944], ["Se", 0.6836, 0.5633, 0.1222], ["W", 0.0156, 0.396, 0.0584], ["Se", 0.6835, 0.0639, 0.9947], ["Se", 0.6824, 0.0631, 0.1223], ["O", 0.9476, 0.4265, 0.3799], ["O", 0.9887, 0.6661, 0.7693], ["O", 0.1923, 0.1024, 0.5968], ["O", 0.3079, 0.4335, 0.3217], ["Al", 0.4023, 0.5527, 0.6317], ["Al", 0.0721, 0.705, 0.3096], ["Al", 0.2023, 0.0099, 0.3278], ["O", 0.8646, 0.8478, 0.5573], ["Tm", 0.1034, 0.2111, 0.6364], ["O", 0.0355, 0.1097, 0.8391], ["O", 0.2029, 0.6666, 0.3054], ["Al", 0.1587, 0.7536, 0.5437], ["Al", 0.1643, 0.9649, 0.6368], ["O", 0.7474, 0.9627, 0.5033], ["O", 0.6661, 0.353, 0.5175], ["O", 0.2607, 0.5322, 0.7485], ["Al", 0.912, 0.925, 0.6787], ["O", 0.1432, 0.9493, 0.3907], ["O", 0.4986, 0.2248, 0.6109], ["Al", 0.5394, 0.1675, 0.3725], ["O", 0.5006, 0.0737, 0.7339], ["Al", 0.0244, 0.4636, 0.4405], ["O", 0.2491, 0.3165, 0.8016], ["Tm", 0.579, 0.9106, 0.3565], ["O", 0.2017, 0.9546, 0.7749], ["O", 0.1794, 0.6168, 0.4447], ["O", 0.7136, 0.5042, 0.4198], ["Al", 0.0416, 0.2206, 0.4226], ["O", 0.1272, 0.8696, 0.2881], ["O", 0.6697, 0.5919, 0.3259], ["Al", 0.3278, 0.7769, 0.4573], ["O", 0.5227, 0.5479, 0.7574], ["O", 0.6929, 0.2053, 0.671], ["O", 0.2144, 0.2384, 0.4093], ["Tm", 0.5257, 0.4138, 0.5728], ["O", 0.7366, 0.7808, 0.6587], ["O", 0.9801, 0.3194, 0.6161], ["O", 0.2259, 0.4584, 0.6373], ["O", 0.1841, 0.756, 0.8539], ["Al", 0.859, 0.3233, 0.6581], ["Al", 0.0988, 0.3817, 0.7416], ["Al", 0.7554, 0.9588, 0.7648], ["O", 0.6555, 0.9409, 0.7069], ["O", 0.145, 0.6268, 0.6742], ["Tm", 0.6208, 0.6285, 0.404], ["O", 0.3764, 0.1101, 0.3471], ["O", 0.2855, 0.7955, 0.748], ["Tm", 0.122, 0.0985, 0.7615], ["O", 0.6649, 0.8313, 0.8057], ["Al", 0.9718, 0.8336, 0.3907], ["Tm", 0.0441, 0.3338, 0.534], ["O", 0.7966, 0.3974, 0.8047], ["O", 0.3525, 0.1893, 0.5145], ["O", 0.9935, 0.7126, 0.5238], ["Tm", 0.4879, 0.548, 0.2745], ["Tm", 0.8372, 0.734, 0.2793], ["Tm", 0.8611, 0.5066, 0.5489], ["O", 0.9127, 0.5978, 0.2793], ["O", 0.0324, 0.2532, 0.3549], ["O", 0.3861, 0.8027, 0.3956], ["Al", 0.8636, 0.3059, 0.7832], ["O", 0.1162, 0.375, 0.4563], ["O", 0.2312, 0.3318, 0.5416], ["Al", 0.1817, 0.1548, 0.5348], ["O", 0.9435, 0.3726, 0.7191], ["Al", 0.3297, 0.9651, 0.734], ["O", 0.8942, 0.8768, 0.339], ["Tm", 0.9513, 0.6287, 0.689], ["Al", 0.8498, 0.2378, 0.3638], ["O", 0.7976, 0.0727, 0.3331], ["O", 0.676, 0.7217, 0.2354], ["O", 0.4652, 0.7085, 0.3185], ["Al", 0.3623, 0.74, 0.2762], ["O", 0.1233, 0.1115, 0.3154], ["O", 0.7678, 0.1269, 0.7717], ["Tm", 0.8027, 0.4883, 0.3499], ["O", 0.4195, 0.5634, 0.4178], ["O", 0.1206, 0.5829, 0.5626], ["Al", 0.2951, 0.6745, 0.7083], ["O", 0.4974, 0.4813, 0.6533], ["Al", 0.6233, 0.6654, 0.8093], ["Al", 0.6148, 0.8334, 0.6537], ["O", 0.7338, 0.5686, 0.5871], ["Al", 0.2, 0.2752, 0.3434], ["O", 0.8611, 0.1971, 0.4306], ["Al", 0.49, 0.1817, 0.676], ["O", 0.8992, 0.0351, 0.6336], ["O", 0.3199, 0.0186, 0.6722], ["Al", 0.8068, 0.7312, 0.6082], ["O", 0.9555, 0.0432, 0.4129], ["O", 0.9134, 0.3988, 0.4943], ["O", 0.4404, 0.755, 0.5003], ["O", 0.3725, 0.6392, 0.2273], ["O", 0.5271, 0.4805, 0.49], ["O", 0.1665, 0.3847, 0.8978], ["O", 0.2774, 0.8657, 0.4984], ["O", 0.5825, 0.0614, 0.4065], ["O", 0.1082, 0.0076, 0.4949], ["O", 0.0245, 0.3391, 0.8045], ["O", 0.9756, 0.6908, 0.3684], ["O", 0.8703, 0.807, 0.4489], ["O", 0.6477, 0.9014, 0.5911], ["O", 0.4521, 0.5846, 0.8402], ["O", 0.4627, 0.9176, 0.2799], ["O", 0.2083, 0.8734, 0.5927], ["O", 0.482, 0.393, 0.2347], ["O", 0.9902, 0.1325, 0.5445], ["Al", 0.5994, 0.393, 0.4641], ["O", 0.5201, 0.2382, 0.431], ["Tm", 0.3682, 0.5263, 0.4964], ["O", 0.7411, 0.6226, 0.8248], ["O", 0.6693, 0.8343, 0.4073], ["Al", 0.6521, 0.0892, 0.7203], ["Tm", 0.3914, 0.058, 0.5584], ["Al", 0.3634, 0.4831, 0.7856], ["Al", 0.1494, 0.7819, 0.7932], ["Tm", 0.2883, 0.5918, 0.3706], ["Al", 0.8104, 0.5498, 0.7878], ["O", 0.096, 0.0281, 0.6841], ["O", 0.5599, 0.0414, 0.5266], ["Al", 0.837, 0.9886, 0.5682], ["Al", 0.1173, 0.2888, 0.8441], ["Al", 0.1051, 0.5111, 0.6239], ["Al", 0.9436, 0.0536, 0.3425], ["Al", 0.5774, 0.8956, 0.5289], ["Al", 0.5697, 0.4645, 0.7103], ["O", 0.4622, 0.5761, 0.5704], ["Tm", 0.6887, 0.1867, 0.4711], ["O", 0.7495, 0.5361, 0.7212], ["Al", 0.9689, 0.8475, 0.5063], ["O", 0.4819, 0.2925, 0.7178], ["O", 0.1054, 0.2488, 0.715], ["O", 0.9013, 0.9623, 0.7439], ["O", 0.7043, 0.2666, 0.3456], ["Tm", 0.286, 0.1107, 0.4363], ["O", 0.9027, 0.4807, 0.6298], ["O", 0.4386, 0.7084, 0.6669], ["O", 0.9635, 0.7994, 0.6473], ["Al", 0.8067, 0.9312, 0.445], ["H", 0.4754, 0.3148, 0.2188], ["H", 0.4294, 0.9783, 0.2728], ["H", 0.3012, 0.5912, 0.2029], ["H", 0.6607, 0.7651, 0.2069], ["H", 0.4215, 0.6256, 0.8648], ["H", 0.9674, 0.0414, 0.8603], ["H", 0.2387, 0.3886, 0.9179], ["H", 0.1221, 0.6797, 0.8737]]}, "definitions": "The barrier for holes is the channel's valence edge less the insulator's, and that for electrons is the insulator's conduction edge less the channel's. By our own rule, the glass's valence edge passes over one filled level for every 20 anions, which in oxides usually puts it 0.2 to 0.7 eV under the highest, and with nitrogen can put it further. Its conduction edge passes over up to as many empty levels that are spread over fewer than ten atoms.", "run_times": ["r²SCAN and HSE06 on the channel in our DFT code, 2 runs (3 to 12 atoms): 24 to 45 s each on 16 vCPUs (AMD EPYC, Intel Xeon).", "melt, quench and vibrations of the glass with PET-MAD, 6 runs (115 atoms): 1,409 to 2,331 s each on 4 vCPUs (AMD EPYC, Intel Xeon).", "r²SCAN relaxation of the glass in our DFT code, 6 runs (115 atoms): 147 to 387 s each on 16 vCPUs (AMD EPYC).", "levels of the glass in our DFT code, once with HSE06 and twice with dielectric-dependent PBE0, 6 runs (115 atoms): 240 to 818 s each on 16 vCPUs (AMD EPYC, Intel Xeon).", "melt and quench of the film with PET-MAD, 16 runs (147 atoms): 2,008 to 3,224 s each on 4 vCPUs (AMD EPYC).", "relaxation of the sheet on the film with PET-MAD and D3, 16 runs (183 atoms): 405 to 736 s each on 4 vCPUs (AMD EPYC, Intel Xeon).", "r²SCAN+rVV10 relaxation of the stack in our DFT code, 16 runs (183 atoms): 72 to 157 s each on 16 vCPUs (AMD EPYC)."]}